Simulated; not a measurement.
{"formula": "MnRuIr4", "space_group": "Pmmm", "property": "Mössbauer parameters", "of": {"nucleus": "99Ru"}, "method": {"name": "r²SCAN", "program": "dft", "known_error": "In our tests its isomer shifts missed 11 measured ones by 0.06 mm/s on average, of a range of 1.9."}, "notes": ["The parameters are for atoms at rest. Velocities are for the γ ray of 89.4 keV. The coupling is eQVzz, for the excited level's tabulated quadrupole moment Q of +231 mb (Stone, IAEA, INDC(NDS)-0833, 2021).", "The hyperfine field rests on the calculated magnetic order, leaves out its orbital and dipolar parts, which can be as large, and isn't given as a value. In our tests on two oxides, with parallel spins, it was 0.9 and 2.9 times the measured one.", "The isomer shift is against Ru metal, from the density at the nucleus by a straight line that is fitted to the measured shifts of 11 sites. Four of those are complex ions, which we calculated in salts of our own choice. We haven't compared this nucleus's calculated couplings with measured ones.", "Spin–orbit coupling is left out, which can move the gradients at and beside Ir. In our tests it moved some heavy elements' by next to nothing, and Bi's in Bi₂Se₃ by over half.", "The gradients are those of the magnetic state, whose order, uneven filling of the orbitals or slight distortion can give a site a gradient or an asymmetry that the structure's symmetry forbids.", "The remaining notes are on the crystal's structure and ground state.", "r²SCAN can give a metal moments that are too large, or that the real one lacks, and can choose the wrong order."], "caution": "Some of these results are doubtful; see the notes after them.", "structure": {"cell": {"a": 2.707, "b": 3.799, "c": 8.108}, "sites": [["Mn", "1a", 0, 0, 0], ["Ru", "1h", 0.5, 0.5, 0.5], ["Ir", "2q", 0, 0, 0.3346], ["Ir", "2t", 0.5, 0.5, 0.1638]], "relaxed_in": "r²SCAN", "starting_structure": "a calculated one from the Alexandria database"}, "values": {"sites": {"Ru": {"isomer_shift_mm_per_s": -0.15, "quadrupole_coupling_mm_per_s": 0.16, "Vzz_1e21_V_per_m2": 2.09, "asymmetry": 0.58, "Vzz_axis": "along a (towards a neighbouring Ru)", "contact_hyperfine_field_T": null}}}, "ground_state": {"method": "r²SCAN", "program": "dft", "energy_above_hull_meV_per_atom": 52, "magnetic_order": "antiferromagnetic"}, "notes_on_the_results": {"notes": ["At Ru, a coarser mesh of k-points changes the quadrupole coupling by 0.01 mm/s.", "At Ru the calculation gives a contact hyperfine field of zero.", "By Löwdin's projections, Ru's d orbitals hold 7.23 electrons, and dxy + dx²−y² − (dxz + dyz)/2 − dz² is +0.04, with z along the axis of Vzz. These counts move charge from anions to cations, so they compare only between sites with like neighbours, and to about 0.03 electron. A positive imbalance makes Vzz more positive, but uneven p orbitals, which aren't counted, often outweigh it."]}, "run_times": {"this_property": ["r²SCAN single point with electric field gradients, 2 runs (12 atoms, spin-polarised): 49 s (486 k-points) and 68 s (1,056 k-points) on 16 vCPUs (Intel Xeon).", "r²SCAN single point (12 atoms, 560 k-points, spin-polarised): 48 s on 16 vCPUs (Intel Xeon).", "Together these used 44 vCPU-minutes."]}}